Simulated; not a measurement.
{"title": "On GaF₃(01-12) at its sixfold site, SiHCl(CH₃)₂ hands one Cl to one Ga atom, and leaves with one of the surface's halogen atoms", "sort": "barrier of a ligand exchange", "process": "A model of a step in thermal atomic layer etching. Materials and reagents are varied systematically, so this pair needn't be a known or workable etch.", "equation": "F* + SiHCl(CH₃)₂ → Cl* + SiHF(CH₃)₂", "notation": "A star marks what is bound to the surface. Each gas is the one written molecule, though some would condense or form dimers, as those of Al and Ga do strongly.", "surface": "GaF₃(01-12) at its sixfold site. The reacting atom is one of the top Ga atoms, chosen for its bonds to F. It starts with 6 F as neighbours, of which 1 F is terminal. Only paths that hand the ligand to that atom were searched.", "series": [{"series": "On fluorides and fluorinated surfaces, SiHCl(CH₃)₂ hands one Cl to a metal atom, and leaves with one of the surface's halogen atoms", "what_changes": "the surface", "here": "GaF₃(01-12) at its sixfold site"}, {"series": "On surfaces of GaF₃, SiHCl(CH₃)₂ hands one Cl to a metal atom, and leaves with one of the surface's halogen atoms", "what_changes": "the face or the site", "here": "GaF₃(01-12) at its sixfold site"}, {"series": "On GaF₃(01-12) at its sixfold site, a reagent hands one Cl to one Ga atom, and leaves with one of the surface's halogen atoms", "what_changes": "the reagent", "here": "SiHCl(CH₃)₂"}, {"series": "On GaF₃(01-12) at its sixfold site, a compound of Si hands one Cl to one Ga atom, and leaves with one of the surface's halogen atoms", "what_changes": "the ligands that stay", "here": "SiHCl(CH₃)₂"}], "method": {"slab": "The slab was cut from the crystal, at r²SCAN+rVV10's lattice, as a stoichiometric and nonpolar one whose ending the learned potential PET-MAD chose. Both its sides were relaxed in r²SCAN+rVV10 before its lowest atoms were held. For this record DFT relaxed all but the 56 held atoms of the slab's 192 (Ga₄₈F₁₄₄), in a periodic cell of 14.21 by 14.21 Å at 86° (2.01 nm²) that is 27.5 Å high.", "dft": "Plane-wave PAW DFT, with a cutoff of 570 eV (around which the plane waves fade out), the Γ point alone, Gaussian smearing of 0.02 eV and a dipole correction. Each gas is one molecule in a box, at the same cutoff. Structures were converged on r²SCAN+rVV10's own forces, to 0.03 eV/Å unless a doubt says otherwise, by our optimiser, in which a learned potential only chooses the next point. Each energy is then a single point with a search for lower electronic states, magnetic ones included. The values in HSE06-D3(BJ), rev-vdW-DF2, RPBE and ωB97M-V are such single points on r²SCAN+rVV10's structures, and not those methods' own minima or saddles. RPBE has no dispersion term, so can put a state that dispersion binds, as it does a large adsorbed molecule, far too high.", "search": "Paths were searched with the potential PET-MAD (PET-MAD-S 1.6, learned from r²SCAN without spin), with D3(BJ) added. From 15 choices of reacting atoms it relaxed 285 poses with the bonds half made, tried to climb from 50 of them to saddles, and drove the bonds from 20 other starts, and found 16 paths, repeats included. The choices were of these sorts: Si goes to a terminal F of the same Ga atom; Si goes to a bridging F of the same Ga atom; Si goes to a bridging F that isn't bonded to that Ga atom; Si goes to a terminal F that isn't bonded to that Ga atom. 2 of the lowest paths were then tried in DFT. The record gives one that runs downhill from the gas if there is one, and otherwise the lowest, preferring those without side reactions. Each saddle has a negative curvature in DFT, and was followed down on both sides. A lower path, or another reaction altogether, may exist. Any barrier between the gas and the path's start wasn't searched for in DFT. Where a path's products lie above its saddle, it was ranked mostly by their energy in the potential. The potential also searched for deeper bound states, from about 30 starts in which the ligand had already passed.", "zero_point_terms": "They are harmonic, from the vibrations of 18 atoms at and around the reacting bonds, with all the others held.", "warnings": "The optimiser's points go through the program's interface for dynamics, which can warn of a trajectory's energy whenever the search jumps to an unrelated structure. A real change of electronic state at a given structure shows against its single point, and is then listed as a doubt."}, "known_errors": ["This sort missed our check against the temperatures at which chlorosilanes begin to exchange Cl for F on fluoride powders, which tests only an order. Over 14 cases, the path's highest point over the free reagent in r²SCAN+rVV10 put 16 of 22 like pairs (73%) in the measured order, where the mark was 75% and chance gives 50%. No other reagent or sort of surface was tested. Si(CH₃)₄, which doesn't react, lay above SiCl₄ on 5 of the 5 fluorides that have both values, where the mark was 5 of 6. No single step's measured barrier was found.", "A search with twice the effort and another seed led DFT to a highest saddle or a product over 0.1 eV lower in 8 of 28 repeated cases (by up to 1.19 eV), and to another sort of outcome in 3. On bare oxides alone, it found a lower one in 4 of 7. A finer k-mesh changed 14 cases' energies by 0.003 eV on average (0.4% of their mean size), and by at most 0.01.", "Molecules and crystals passed our check of the changes between like cases, against measured or tabulated enthalpies, which include the vibrations that these energies lack. r²SCAN+rVV10's mean errors, with their shares of the enthalpies' mean size, were 0.17 eV (5%) for 19 sublimations of halides, 0.10 eV (9%) for 13 gaseous dimers and adducts, 0.31 eV (33%) for 9 gas reactions that each exchange two to four F for Cl (half of it from InF₃ alone) and 0.33 eV (35%) for 4 reactions that form gaseous acetylacetonates. In the first two groups its values mostly lie above the enthalpies. On r²SCAN+rVV10's structures the four shares were 4, 8, 50 and 52% in HSE06-D3(BJ); 11, 10, 39 and 46% in rev-vdW-DF2; 43, 42, 41 and 53% in RPBE; 4, 5, 35 and 24% in ωB97M-V.", "Energies are electronic ones, extrapolated to no smearing, with no zero-point, thermal or entropy terms and no spin–orbit coupling. They hold for this slab and coverage, and the slab's size wasn't varied for this case."], "doubts": ["Some of these results are doubtful; see the notes after them."], "reacting_bonds": {"site_and_mechanism": "Si goes to a terminal F of the same Ga atom", "bonds_to_form": ["Cl195–Ga46", "Si193–F182"], "bonds_to_break": ["Si193–Cl195"], "bonds_free_to_break_or_stay": ["F182–Ga46"]}, "outcome": "One saddle was found on the path. This path's largest rise is from the path's end to the products apart. Off this path, a larger rise is the leaving molecule's desorption (with any later settling of the surface), after the exchange, from the most strongly bound state that a separate search found.", "values": [{"quantity": "barrier", "definition": "The energy of the saddle less that of the adsorbed complex. The path itself starts 0.22 eV above the latter, and no barrier between those two was calculated.", "eV": {"r²SCAN+rVV10": 0.96, "HSE06-D3(BJ)": 0.96, "rev-vdW-DF2": 0.87, "RPBE": 0.78, "ωB97M-V": 0.84}, "agreement": "The slab's 4 methods with dispersion span 0.12 eV, or 12% of r²SCAN+rVV10's value.", "zero_point_term_to_add_eV": {"r²SCAN+rVV10": -0.02}}, {"quantity": "saddle's energy from the gas", "definition": "The energy of the saddle less that of the reactants apart. It's negative where the saddle lies below the gas's level.", "eV": {"r²SCAN+rVV10": -0.26, "HSE06-D3(BJ)": -0.14, "rev-vdW-DF2": -0.16, "RPBE": 0.66, "ωB97M-V": -0.27}, "agreement": "The slab's 4 methods with dispersion agree on the sign, and span 0.13 eV, or 50% of r²SCAN+rVV10's value. RPBE, without dispersion, has the opposite sign to r²SCAN+rVV10.", "zero_point_term_to_add_eV": {"r²SCAN+rVV10": 0.03}}, {"quantity": "reverse barrier", "definition": "The energy of the saddle less that of the path's end.", "eV": {"r²SCAN+rVV10": 1.69, "HSE06-D3(BJ)": 1.69, "rev-vdW-DF2": 1.52, "RPBE": 1.33, "ωB97M-V": 1.7}, "agreement": "The slab's 4 methods with dispersion span 0.18 eV, or 11% of r²SCAN+rVV10's value.", "zero_point_term_to_add_eV": {"r²SCAN+rVV10": -0.02}}, {"quantity": "largest rise", "definition": "Each method's own largest rise from one state to a later one, between the reactants and the products, among the path's states that it calculated. In r²SCAN+rVV10 it's from the path's end to the products apart.", "eV": {"r²SCAN+rVV10": 1.35, "HSE06-D3(BJ)": 1.21, "rev-vdW-DF2": 1.08, "RPBE": 0.78, "ωB97M-V": 1.33}, "agreement": "The slab's 4 methods with dispersion span 0.27 eV, or 20% of r²SCAN+rVV10's value.", "zero_point_term_to_add_eV": {"r²SCAN+rVV10": -0.05}}, {"quantity": "adsorption energy", "definition": "The energy of the adsorbed complex less that of the reactants apart. It's negative where the gas binds, before it reacts. Only places near the reacting sites were searched.", "eV": {"r²SCAN+rVV10": -1.22, "HSE06-D3(BJ)": -1.1, "rev-vdW-DF2": -1.03, "RPBE": -0.12, "ωB97M-V": -1.11}, "agreement": "The slab's 4 methods with dispersion agree on the sign, and span 0.19 eV, or 16% of r²SCAN+rVV10's value. RPBE, without dispersion, has the same sign as r²SCAN+rVV10.", "zero_point_term_to_add_eV": {"r²SCAN+rVV10": 0.04}}, {"quantity": "reaction energy", "definition": "The energy of the products apart less that of the reactants apart. It's negative where the step releases energy. The surface after was relaxed from this path's end, and may not be in its lowest form.", "eV": {"r²SCAN+rVV10": -0.6, "HSE06-D3(BJ)": -0.61, "rev-vdW-DF2": -0.6, "RPBE": -0.46, "ωB97M-V": -0.64}, "agreement": "The slab's 4 methods with dispersion agree on the sign, and span 0.04 eV, or 7% of r²SCAN+rVV10's value. RPBE, without dispersion, has the same sign as r²SCAN+rVV10.", "zero_point_term_to_add_eV": {"r²SCAN+rVV10": 0.0}}, {"quantity": "reaction energy before anything leaves", "definition": "The energy of the path's end less that of the reactants apart.", "eV": {"r²SCAN+rVV10": -1.95, "HSE06-D3(BJ)": -1.82, "rev-vdW-DF2": -1.68, "RPBE": -0.67, "ωB97M-V": -1.97}, "agreement": "The slab's 4 methods with dispersion agree on the sign, and span 0.29 eV, or 15% of r²SCAN+rVV10's value. RPBE, without dispersion, has the same sign as r²SCAN+rVV10.", "zero_point_term_to_add_eV": {"r²SCAN+rVV10": 0.05}}, {"quantity": "desorption energy of what leaves", "definition": "The energy of the products apart less that of the path's end. It includes the surface's relaxation afterwards, and no barrier to it was searched for.", "eV": {"r²SCAN+rVV10": 1.35, "HSE06-D3(BJ)": 1.21, "rev-vdW-DF2": 1.08, "RPBE": 0.22, "ωB97M-V": 1.33}, "agreement": "The slab's 4 methods with dispersion agree on the sign, and span 0.27 eV, or 20% of r²SCAN+rVV10's value. RPBE, without dispersion, has the same sign as r²SCAN+rVV10.", "zero_point_term_to_add_eV": {"r²SCAN+rVV10": -0.05}}, {"quantity": "energy of the deepest bound state that a separate search found", "definition": "From the reactants apart. The potential proposed it, and DFT relaxed it. The way into it wasn't calculated. In it the exchange is done, and the molecule that is to leave is still adsorbed. It has the bonds Ga34–F182 1.94, Ga46–Cl195 2.15, F182–Si193 1.70, Si193–H194 1.48, Si193–C196 1.84 and Si193–C200 1.84 Å.", "eV": {"r²SCAN+rVV10": -2.06, "HSE06-D3(BJ)": -1.92, "rev-vdW-DF2": -1.78, "RPBE": -0.82, "ωB97M-V": -2.06}, "agreement": "The slab's 4 methods with dispersion agree on the sign, and span 0.28 eV, or 14% of r²SCAN+rVV10's value. RPBE, without dispersion, has the same sign as r²SCAN+rVV10."}, {"quantity": "rise from that state", "definition": "The energy of the leaving gas and the surface after the step, less that state's. It is the leaving molecule's desorption (with any later settling of the surface), after the exchange, from the most strongly bound state that a separate search found. It matters only if the molecule reaches that state. The other values count from the path's own states.", "eV": {"r²SCAN+rVV10": 1.45, "HSE06-D3(BJ)": 1.31, "rev-vdW-DF2": 1.19, "RPBE": 0.36, "ωB97M-V": 1.42}, "agreement": "The slab's 4 methods with dispersion span 0.26 eV, or 18% of r²SCAN+rVV10's value."}], "rate_constants": {"about": "log₁₀ of rates in s⁻¹ over one saddle at one site, by harmonic transition-state theory. Each takes its method's energies, and r²SCAN+rVV10's quantum vibrations of the atoms that the zero-point terms cover, with those under 50 cm⁻¹ raised to that. The spread is that of the methods with dispersion. It isn't the whole error, since tunnelling, other paths, anharmonic motion and the other atoms' entropy are left out. None is given where a barrier is too low for the theory, or from a molecule that the method binds by under 3kT. They haven't been checked against measurements, and aren't rates of growth or etching.", "tables": [{"of": "From the gas over the saddle. It's for a free site and an ideal gas at 1 Torr, and holds while adsorbed molecules mostly desorb again. None is given where they would mostly fill the site.", "rates": [{"celsius": 150, "log10_per_second": {"r²SCAN+rVV10": null, "HSE06-D3(BJ)": 1.0, "rev-vdW-DF2": 1.3, "RPBE": -8.5, "ωB97M-V": 2.6}}, {"celsius": 250, "log10_per_second": {"r²SCAN+rVV10": 2.1, "HSE06-D3(BJ)": 0.9, "rev-vdW-DF2": 1.1, "RPBE": -6.8, "ωB97M-V": 2.2}, "spread_in_decades": 1.3}, {"celsius": 350, "log10_per_second": {"r²SCAN+rVV10": 1.8, "HSE06-D3(BJ)": 0.8, "rev-vdW-DF2": 1.0, "RPBE": -5.6, "ωB97M-V": 1.9}, "spread_in_decades": 1.1}]}, {"of": "From the adsorbed complex over the saddle. The molecule can desorb instead, so this doesn't rank gases by how readily they react. Another stretch of the step rises by more than this barrier, so the whole step can be slower.", "rates": [{"celsius": 150, "log10_per_second": {"r²SCAN+rVV10": 1.2, "HSE06-D3(BJ)": 1.2, "rev-vdW-DF2": 2.3, "RPBE": null, "ωB97M-V": 2.7}, "spread_in_decades": 1.5}, {"celsius": 250, "log10_per_second": {"r²SCAN+rVV10": 3.4, "HSE06-D3(BJ)": 3.4, "rev-vdW-DF2": 4.3, "RPBE": null, "ωB97M-V": 4.6}, "spread_in_decades": 1.2}, {"celsius": 350, "log10_per_second": {"r²SCAN+rVV10": 4.9, "HSE06-D3(BJ)": 4.9, "rev-vdW-DF2": 5.6, "RPBE": null, "ωB97M-V": 5.9}, "spread_in_decades": 1.0}]}, {"of": "Backwards from the path's end over the saddle. The molecule can desorb instead, so this doesn't rank gases by how readily they react.", "rates": [{"celsius": 150, "log10_per_second": {"r²SCAN+rVV10": -7.2, "HSE06-D3(BJ)": -7.2, "rev-vdW-DF2": -5.1, "RPBE": -2.9, "ωB97M-V": -7.3}, "spread_in_decades": 2.2}, {"celsius": 250, "log10_per_second": {"r²SCAN+rVV10": -3.4, "HSE06-D3(BJ)": -3.3, "rev-vdW-DF2": -1.7, "RPBE": 0.1, "ωB97M-V": -3.4}, "spread_in_decades": 1.7}, {"celsius": 350, "log10_per_second": {"r²SCAN+rVV10": -0.8, "HSE06-D3(BJ)": -0.7, "rev-vdW-DF2": 0.6, "RPBE": 2.1, "ωB97M-V": -0.8}, "spread_in_decades": 1.4}]}]}, "notes": ["Where two minima follow each other on the path, the saddle between them wasn't located. They can differ in conformation or in bonding.", "Si193–Cl195 parted between intermediate 1 and the path's end, along a rough scan that rose by 0.04 eV at most and stayed below the highest saddle."], "states": {"about": "All of these are r²SCAN+rVV10's, unless a key names another method. An atom's number is its place in the cell, and a bonded neighbour is any atom within about 1.3 times the sum of the covalent radii, which at a saddle can be a mere contact. Energies count from the surface before the step, with any arriving gas far away. An imaginary wavenumber is from DFT's curvature along a direction that the optimiser's model gave, so its size is a lower limit. A slab's gap and edges are those of the whole thin slab at its k-points, surface states and underside included, so they aren't the material's own. Where a molecule has no bound empty level, its LUMO is a state of its box. The dipole is the whole cell's, and is positive where its positive end is on top.", "in_order": [{"state": "the surface before the step", "is": "a minimum", "lengths_Å": {"F182–Ga46": 1.74}, "bonded_neighbours_Å": {"Ga46": "F182 1.74, F141 1.92, F149 1.94, F171 1.94, F168 1.96, F128 1.96", "F182": "Ga46 1.74"}, "bader_charges_e": {"Ga46": 2.22, "F182": -0.72}, "gap_eV": {"r²SCAN+rVV10": 4.49, "HSE06-D3(BJ)": 6.03}, "band_edges_from_the_vacuum_eV": {"r²SCAN+rVV10": {"highest_filled": -10.25, "lowest_empty": -5.76}, "HSE06-D3(BJ)": {"highest_filled": -11.43, "lowest_empty": -5.4}}, "dipole_e_Å": 0.0}, {"state": "the arriving gas", "is": "a molecule of SiC₂H₇Cl", "lengths_Å": {"Si193–Cl195": 2.07}, "bonded_neighbours_Å": {"Si193": "H194 1.48, C196 1.86, C200 1.86, Cl195 2.07", "Cl195": "Si193 2.07"}, "bader_charges_e": {"Si193": 2.92, "Cl195": -0.8}, "homo_lumo_gap_eV": {"r²SCAN+rVV10": 7.35, "HSE06-D3(BJ)": 7.63}}, {"state": "the adsorbed complex", "is": "a minimum off the path, the lowest that was found with the gas whole, which may lie at another site", "energy_eV": -1.22, "lengths_Å": {"Si193–Cl195": 2.03, "H194–Ga31": 1.74, "Si193–Ga31": 3.24}, "bonded_neighbours_Å": {"Ga31": "H194 1.74, F141 1.88, F139 1.88, F138 1.88, F142 1.90, F140 1.90", "Si193": "H194 1.59, C196 1.84, C200 1.84, Cl195 2.03", "H194": "Si193 1.59, Ga31 1.74", "Cl195": "Si193 2.03"}, "bader_charges_e": {"Ga31": 2.14, "Si193": 2.9, "H194": -0.63, "Cl195": -0.76, "sum over the atoms from the gas": 0.22}, "gap_eV": {"r²SCAN+rVV10": 3.14, "HSE06-D3(BJ)": 4.13}, "dipole_e_Å": 0.77, "other_bonds_since_the_reactants": "Ga31–H194 formed"}, {"state": "the path's start", "is": "a minimum", "energy_eV": -1.0, "lengths_Å": {"Cl195–Ga46": 3.73, "Si193–F182": 3.11, "Si193–Cl195": 2.18, "F182–Ga46": 1.76}, "other_bonds_since_the_reactants": "Ga44–Cl195 formed"}, {"state": "the saddle", "is": "a saddle", "energy_eV": -0.26, "lengths_Å": {"Cl195–Ga46": 2.84, "Si193–F182": 3.23, "Si193–Cl195": 2.14, "F182–Ga46": 2.0}, "angles_deg": {"Si193–Cl195–Ga46": 115, "F182–Ga46–Cl195": 73, "Cl195–Si193–F182": 63, "Ga46–F182–Si193": 105}, "imaginary_wavenumber_per_cm": 38, "bonded_neighbours_Å": {"Ga46": "F141 1.89, F171 1.90, F168 1.91, F149 1.99, F182 2.00, F128 2.01", "F182": "Ga42 1.99, Ga46 2.00", "Si193": "H194 1.48, C196 1.84, C200 1.85, Cl195 2.14", "Cl195": "Si193 2.14"}, "bader_charges_e": {"Ga46": 2.21, "F182": -0.75, "Si193": 2.89, "Cl195": -0.75}, "gap_eV": {"r²SCAN+rVV10": 3.51, "HSE06-D3(BJ)": 4.51}, "dipole_e_Å": 1.01, "other_bonds_since_the_reactants": "Ga42–F182 formed"}, {"state": "intermediate 1", "is": "a minimum", "energy_eV": -0.87, "lengths_Å": {"Cl195–Ga46": 2.33, "Si193–F182": 2.65, "Si193–Cl195": 2.25, "F182–Ga46": 3.44}, "other_bonds_since_the_reactants": "Ga42–F182 formed"}, {"state": "the path's end", "is": "a minimum", "energy_eV": -1.95, "lengths_Å": {"Cl195–Ga46": 2.15, "Si193–F182": 1.7, "Si193–Cl195": 3.57, "F182–Ga46": 3.68}, "bonded_neighbours_Å": {"Ga46": "F168 1.92, F141 1.95, F149 1.95, F171 1.95, F128 1.98, Cl195 2.15", "F182": "Si193 1.70, Ga42 1.96", "Si193": "H194 1.48, F182 1.70, C196 1.84, C200 1.84", "Cl195": "Ga46 2.15"}, "bader_charges_e": {"Ga46": 2.1, "F182": -0.86, "Si193": 2.99, "Cl195": -0.58}, "gap_eV": {"r²SCAN+rVV10": 3.41, "HSE06-D3(BJ)": 4.45}, "dipole_e_Å": 0.85, "other_bonds_since_the_reactants": "Ga42–F182 formed"}, {"state": "the surface after the step", "is": "a minimum", "lengths_Å": {"Cl195–Ga46": 2.13}, "bonded_neighbours_Å": {"Ga46": "F141 1.93, F149 1.94, F171 1.95, F168 1.97, F128 1.99, Cl195 2.13", "Cl195": "Ga46 2.13"}, "bader_charges_e": {"Ga46": 2.1, "Cl195": -0.56}, "gap_eV": {"r²SCAN+rVV10": 3.33, "HSE06-D3(BJ)": 4.38}, "band_edges_from_the_vacuum_eV": {"r²SCAN+rVV10": {"highest_filled": -9.02, "lowest_empty": -5.69}, "HSE06-D3(BJ)": {"highest_filled": -9.71, "lowest_empty": -5.33}}, "dipole_e_Å": 0.09}, {"state": "the leaving gas", "is": "a molecule of SiC₂H₇F", "lengths_Å": {"Si193–F182": 1.61}, "bonded_neighbours_Å": {"F182": "Si193 1.61", "Si193": "H194 1.49, F182 1.61, C196 1.85, C200 1.85"}, "bader_charges_e": {"F182": -0.88, "Si193": 3.03}, "homo_lumo_gap_eV": {"r²SCAN+rVV10": 7.66, "HSE06-D3(BJ)": 8.0}}]}, "structures": {"about": "Positions in Å of the reacting groups and the atoms that hold them, with the vacuum along +z. The minima and saddles are r²SCAN+rVV10's. The slab is periodic in its plane, so two bonded atoms may be printed a cell apart.", "the path's start": "Ga42 4.96 11.33 14.65; Ga44 1.24 7.74 14.93; Ga46 4.80 7.78 15.06; F128 5.09 7.21 13.22; F141 6.65 7.31 15.34; F149 4.34 5.93 15.44; F168 5.36 9.54 14.43; F171 3.02 8.13 14.47; F182 4.60 8.40 16.69; Si193 2.47 8.24 18.94; H194 1.29 8.01 19.80; Cl195 1.81 7.12 17.19; C196 2.74 10.02 18.58; H197 3.57 10.16 17.89; H198 1.85 10.51 18.18; H199 2.98 10.51 19.53; C200 3.93 7.27 19.53; H201 4.20 7.63 20.53; H202 3.70 6.21 19.60; H203 4.78 7.41 18.87", "the saddle": "Ga42 5.00 11.05 14.78; Ga44 1.20 7.82 14.71; Ga46 4.83 7.95 14.99; F128 5.04 7.10 13.17; F141 6.60 7.42 15.40; F149 4.42 6.04 15.36; F168 5.32 9.40 13.84; F171 3.03 8.20 14.46; F182 5.15 9.58 16.11; Si193 3.87 8.86 18.99; H194 3.09 8.22 20.07; Cl195 3.25 7.65 17.32; C196 3.37 10.61 18.71; H197 4.01 11.10 17.98; H198 2.34 10.70 18.37; H199 3.46 11.15 19.65; C200 5.69 8.58 19.17; H201 6.02 8.99 20.13; H202 5.93 7.51 19.17; H203 6.24 9.07 18.38", "the path's end": "Ga42 5.03 11.29 14.84; Ga44 1.17 7.79 14.68; Ga46 4.73 7.76 15.11; F128 5.06 7.19 13.24; F141 6.61 7.34 15.40; F149 4.31 5.88 15.39; F168 5.34 9.47 14.47; F171 2.96 8.11 14.38; F182 5.65 10.97 16.67; Si193 5.68 11.23 18.36; H194 4.29 10.91 18.73; Cl195 4.15 8.24 17.12; C196 6.08 13.00 18.63; H197 7.09 13.23 18.29; H198 5.38 13.67 18.13; H199 6.02 13.20 19.70; C200 6.91 10.01 18.96; H201 6.97 10.03 20.05; H202 6.64 8.99 18.67; H203 7.90 10.24 18.57", "the deeper bound state": "Ga34 4.55 4.18 14.80; Ga46 4.75 7.77 15.13; F128 5.06 7.26 13.25; F141 6.63 7.32 15.36; F149 4.27 5.94 15.36; F168 5.34 9.53 14.50; F171 2.96 8.14 14.44; F182 5.16 3.77 16.59; Si193 5.09 3.99 18.28; H194 5.56 5.38 18.43; Cl195 4.34 8.39 17.14; C196 6.24 2.72 18.93; H197 7.25 2.88 18.55; H198 6.27 2.75 20.02; H199 5.89 1.72 18.63; C200 3.31 3.78 18.70; H201 3.17 3.95 19.77; H202 2.67 4.49 18.17; H203 2.98 2.77 18.46"}, "notes_on_the_results": {"doubts": ["DFT also followed a path whose top lies 0.61 eV lower. It was passed over for a side reaction or for its product, so there may be an easier way."]}, "run_times": ["search for a molecule's low forms with the learned potential OrbMol-v2, 2 runs (11 atoms): 16 s each on 8 vCPUs (AMD EPYC).", "search for the step's paths with the learned potential PET-MAD and D3(BJ) (203 atoms): 13,449 s on 16 vCPUs (AMD EPYC).", "r²SCAN+rVV10 relaxation, with the learned potential PET-MAD choosing the steps, 13 runs (192 to 203 atoms): 59 to 331 s each on 16 vCPUs (AMD EPYC, Intel Xeon).", "r²SCAN+rVV10 single point, with a search for lower electronic states, 17 runs (192 to 203 atoms): 102 to 476 s each on 16 vCPUs (AMD EPYC, AMD EPYC 9755, Intel Xeon, Intel Xeon 6975P-C).", "r²SCAN+rVV10 relaxation of a molecule in the DFT code, with the learned potential PET-MAD choosing the steps, 3 runs (11 atoms): 23 to 27 s each on 8 vCPUs (AMD EPYC).", "r²SCAN+rVV10 single point of a molecule in the DFT code, with a search for lower electronic states, 5 runs (11 atoms): 29 to 64 s each on 8 vCPUs (AMD EPYC, Intel Xeon).", "r²SCAN+rVV10 search for saddles and their ends in the DFT code, with the learned potential PET-MAD choosing the steps (203 atoms): 6,364 s on 16 vCPUs (AMD EPYC).", "rev-vdW-DF2 single point of a molecule in the DFT code, with a search for lower electronic states, 4 runs (11 atoms): 20 to 28 s each on 8 vCPUs (AMD EPYC).", "RPBE single point of a molecule in the DFT code, with a search for lower electronic states, 4 runs (11 atoms): 12 to 30 s each on 8 vCPUs (AMD EPYC, Intel Xeon).", "HSE06-D3(BJ) single point of a molecule in the DFT code, with a search for lower electronic states, 4 runs (11 atoms): 26 to 64 s each on 8 vCPUs (AMD EPYC, Intel Xeon).", "ωB97M-V single point of a molecule in the DFT code, with a search for lower electronic states, 2 runs (11 atoms): 90 to 165 s each on 8 vCPUs (AMD EPYC, Intel Xeon).", "rev-vdW-DF2 single point, with a search for lower electronic states, 4 runs (192 to 203 atoms): 66 to 158 s each on 16 vCPUs (AMD EPYC, Intel Xeon 6975P-C).", "RPBE single point, with a search for lower electronic states, 4 runs (192 to 203 atoms): 50 to 154 s each on 16 vCPUs (AMD EPYC, AMD EPYC 9755).", "HSE06-D3(BJ) single point, with a search for lower electronic states, 3 runs (192 atoms): 19 to 21 s each on one H200.", "ωB97M-V single point, with a search for lower electronic states, 3 runs (192 atoms): 53 to 58 s each on one H200.", "rev-vdW-DF2 single points on 4 structures in the DFT code, with a search for lower electronic states (203 atoms): 436 s on 16 vCPUs (AMD EPYC).", "RPBE single points on 4 structures in the DFT code, with a search for lower electronic states (203 atoms): 384 s on 16 vCPUs (AMD EPYC).", "HSE06-D3(BJ) single points on 4 structures in the DFT code, with a search for lower electronic states (203 atoms): 91 s on one H100.", "ωB97M-V single points on 4 structures in the DFT code, with a search for lower electronic states (203 atoms): 239 s on one H100.", "r²SCAN+rVV10 force constants by finite differences in the DFT code, 5 runs (192 to 203 atoms): 1,139 to 7,357 s each on 16 vCPUs (AMD EPYC, Intel Xeon).", "r²SCAN+rVV10 force constants by finite differences in the DFT code, 2 runs (11 atoms): 246 to 562 s each on 8 vCPUs (AMD EPYC, Intel Xeon).", "search for bound states with the learned potential PET-MAD and D3(BJ) (203 atoms): 431 s on 16 vCPUs (AMD EPYC).", "HSE06-D3(BJ) single point, with a search for lower electronic states (203 atoms): 30 s on one H100.", "ωB97M-V single point, with a search for lower electronic states (203 atoms): 62 s on one H100.", "search for low forms with the learned potential PET-MAD and D3(BJ) (192 atoms): 2,604 s on 16 vCPUs (AMD EPYC).", "r²SCAN+rVV10 relaxation of a molecule in the DFT code, with the learned potential OrbMol-v2 choosing the steps, 2 runs (11 atoms): 19 to 21 s each on 16 vCPUs (AMD EPYC).", "a run of the DFT code that needed more memory, 2 runs (11 atoms): 24 to 42 s each on 8 vCPUs (AMD EPYC).", "ωB97M-V single point of a molecule in the DFT code, with a search for lower electronic states (11 atoms): 19 s on one H100.", "ωB97M-V single point of a molecule in the DFT code, with a search for lower electronic states (11 atoms): 17 s on one H200."]}